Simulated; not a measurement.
{"formula": "NdCuS2", "space_group": "P2_1/c", "property": "point defect", "of": {"defect": "Mn on Cu's site"}, "method": {"name": "DD-RSH-CAM supercell at one k-point, with the atoms held where r²SCAN left them after a search in PBEsol, and corrected for its size", "program": "VASP 6.6.1, with our DFT code for the band gap and the permittivities, and pydefect 0.10.1 for the correction", "known_error": "Only four levels of V to Ni in semiconductors were checked, which were 0.5 eV from measured ones on average and up to 1.2."}, "notes": ["Charges from +4 to −2 were calculated, in a supercell of 48 atoms whose images lie 9.7 Å apart. There, at one mean-value k-point, away from Γ, VASP relaxed 46 defect structures with PBEsol, and then, with r²SCAN, the best at each charge that the defect held. A relaxation stops, often at its first step in the second functional, once it is predicted to gain under 4 meV more in the first or 8 meV in the second, and that gain is counted. One that runs out of steps may have up to 50 meV left. The size correction (after Kumagai and Oba) uses a static permittivity of 16.0 to 19.3 by axis.", "The remaining notes are on the crystal's structure and ground state.", "Nd is calculated as trivalent, with its 4f electrons held in the core, so their moment and levels are left out. Its PAW file is pslibrary's, regenerated with an added f projector that was set by agreement with VASP.", "r²SCAN puts Cu's and Ag's filled d levels too high, so such a compound's gap is typically 0.6 to 1.1 eV too narrow, and can close."], "caution": "Some of these results are doubtful; see the notes after them.", "values": {}, "structure": {"cell": {"a": 6.522, "b": 7.19, "c": 6.863, "beta": 97.74}, "sites": [["Nd", "4e", 0.191, 0.0514, 0.3013], ["Cu", "4e", 0.4232, 0.6594, 0.4465], ["S", "4e", 0.0861, 0.7256, 0.4983], ["S", "4e", 0.4128, 0.1154, 0.7239]], "relaxed_in": "r²SCAN", "starting_structure": "a measured one from the Crystallography Open Database"}, "ground_state": {"method": "r²SCAN", "program": "our DFT code", "energy_above_hull_meV_per_atom": 0, "magnetic_order_without_4f_moments": "none"}, "notes_on_the_results": {"notes": ["VASP then ran DD-RSH-CAM on six of the defect's structures and on the perfect cell, with the atoms held. Those are the states that were stable in r²SCAN or might become so, with any other spin that lay lowest in PBEsol but that neither of the two could hold, and the hybrid hasn't tested any other charge. The valence-band top is the perfect cell's highest level, moved by r²SCAN's step from its k-point to the true top, and the gap of 2.3 eV is DD-RSH-CAM's by our DFT code. The 4f electrons of Nd are held in the core, so any band edge, level or trapping that they would bring is left out. DD-RSH-CAM's share of exact exchange falls from 100% at short range to 12% at long range, which is the inverse of the crystal's electronic permittivity, and is half way between at 0.4 Å. In our tests DD-RSH-CAM gives Cu₂O its measured gap, but makes those of CuCl, CuBr and CuI 0.5 to 0.8 eV too wide.", "Its levels in DD-RSH-CAM aren't settled, since at a charge of 0 a carrier has a wide orbital, which in so small a cell gains up to 0.2 eV too much by exchange with itself.", "Counting from the valence-band top, the study from r²SCAN's energies, in HSE06's gap of 2.1 eV, has (+1/0) at 1.78 eV. That puts (+1/0) 0.29 eV below HSE06's conduction-band bottom.", "These further numbers aren't settled. By DD-RSH-CAM's own states, at +4, +2, +1, 0, −1 and −2, (+4/+1) lies 0.04 eV above the valence-band top, and (+1/0) lies 0.02 eV below the conduction-band bottom. The energy of so spread an electron depends on the cell. At its one k-point, the perfect crystal's lowest empty level lies 0.29 eV above the conduction-band bottom, and the electron gains up to 0.22 eV by exchange with itself.", "The remaining notes are on the crystal's structure and ground state.", "Learned potentials relaxed some other structures of this formula and put them higher, and DFT didn't calculate them, so one may still be lower."]}, "run_times": {"this_property": ["Our DFT code, r²SCAN DFPT permittivity and Born charges with their ground state (16 atoms, 90 k-points, 384-point k-mesh for the field's response in a reduced basis): 7.3 min on 16 vCPUs (AMD EPYC).", "Our DFT code, RPA@r²SCAN dielectric matrix at one q-point with its ground state (16 atoms, 2 k-points, 1,330 empty bands, 150 eV screening cutoff): 25 s on 16 vCPUs (AMD EPYC).", "Our DFT code, DD-RSH-CAM single point (16 atoms, 54 k-points): 5.4 min on 16 vCPUs (Intel Xeon).", "Our DFT code, DD-RSH-CAM's screened stand-in single point with band energies (16 atoms, 54 k-points, bands at 1 k-point): 2.2 min on 16 vCPUs (AMD EPYC).", "Our DFT code, r²SCAN single point (16 atoms, 36 k-points): 8 s on 4 vCPUs (AMD EPYC 9R45).", "Our DFT code, HSE06 single point with band energies (16 atoms, 54 k-points, bands at 1 k-point): 3.1 min on 16 vCPUs (AMD EPYC).", "Our DFT code, r²SCAN single point with band energies (16 atoms, 60 k-points, bands at 4 k-points): 22 s on 4 vCPUs (AMD EPYC).", "Our DFT code, r²SCAN DFPT Γ-point phonons, permittivity and Born charges with their ground state (16 atoms, 90 k-points, 384-point k-mesh for the field's response in a reduced basis): 13 min on 16 vCPUs (AMD EPYC).", "pydefect, finite-size charge corrections, 52 runs: 2 to 4 s each on 4 vCPUs, summing to 2.4 min.", "Its runs, timed or not, include those on the perfect crystal, and the semilocal search for the defect's structures."]}}